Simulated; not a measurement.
{"formula": "Rb3Y2PuTe6", "space_group": "C2/m", "property": "effective masses", "method": {"name": "r²SCAN+rVV10 without spin–orbit coupling or phonons, as the bare bands' conductivity masses, averaged over each edge's carriers at 300 K", "program": "The DFT code and BoltzTraP2 26.3.1"}, "notes": ["A carrier's mass is the harmonic mean over directions.", "The distance to the next band is the least at one k-point, among the states within 0.1 eV of the edge.", "The masses are averaged over magnetic domains.", "The moments are held in their order, which a real crystal may have lost at 300 K. Another order, even of nearly the same energy, can halve or double a heavy mass.", "Values are capped at 50 mₑ. A heavier mass is only rough, and the interpolation's noise can make it far too light.", "In reality an actinide's 5f bands are much changed by spin–orbit coupling and by correlation, which are left out, so the figures for any edge that is made of them are only a rough guide.", "The remaining notes are on the crystal's structure and ground state.", "A partly filled 5f shell has several states in r²SCAN, and a calculation can end in one that is up to 0.1 eV per atom above the lowest, with another gap and another ranking of the magnetic orders.", "With moments on an open 5f shell, the gap in r²SCAN+rVV10 was typically one to two thirds of HSE06's in our tests, both without spin–orbit coupling, which may narrow them.", "r²SCAN+rVV10 can choose the wrong magnetic order, or give one to a crystal that really has none."], "caution": "Some of these results are doubtful; see the notes after them.", "values": {"electron_mass_mₑ": 15, "electron_masses_by_direction_mₑ": {"along a": 7.7, "along b": 14, "normal to the ab plane": "over 50"}, "electron_density_of_states_mass_mₑ": 11, "effective_density_of_conduction_states_at_300_K_per_cm3": 9.5e+20, "distance_to_the_next_conduction_band_of_its_spin_eV": 0.0, "hole_mass_mₑ": 4.1, "hole_masses_by_direction_mₑ": {"along b": 2.1, "at 5° from a": 4.6, "at 5° from the normal to the ab plane": 24}, "hole_density_of_states_mass_mₑ": 2.8, "effective_density_of_valence_states_at_300_K_per_cm3": 1.2e+20, "distance_to_the_next_valence_band_of_its_spin_eV": 0.02}, "structure": {"cell": {"a": 7.838, "b": 13.609, "c": 8.811, "beta": 107.3}, "sites": [["Rb", "2a", 0, 0, 0], ["Rb", "4g", 0, 0.335, 0], ["Y", "4h", 0, 0.1669, 0.5], ["Pu", "2d", 0, 0.5, 0.5], ["Te", "4i", 0.2292, 0, 0.7021], ["Te", "8j", 0.2369, 0.3307, 0.7029]], "relaxed_in": "r²SCAN+rVV10", "starting_structure": "a calculated one from the Alexandria database"}, "ground_state": {"method": "r²SCAN+rVV10", "program": "dft", "energy_above_hull_meV_per_atom": 0, "magnetic_order": "antiferromagnetic"}, "notes_on_the_results": {"notes": ["Electrons: 7.71 mₑ along a, 14.3 along b and 240 normal to the ab plane, with a harmonic mean of 14.7. Their density-of-states mass, with all bands and valleys, is 11.2 mₑ. At the edge's own wavevector, the next band of its spin lies 0.07 eV higher. Among the states within 0.1 eV of the edge, that vertical distance falls to zero.", "The gap of these bands, 0.89 eV, is well under HSE06's, 1.98, so their edges may be other states than the real ones, or have other shapes.", "The magnetic cell is twice as large as the crystal's primitive cell. That folds the bands, so the next band can be the same one, brought from another wavevector.", "The remaining notes are on the crystal's structure and ground state.", "The ground state's moments on plutonium are the spins alone, without the orbital moments that spin–orbit coupling brings. The real moments on plutonium, and their order, may be quite different, or they may vanish.", "In its magnetic order, a distortion strains the crystal by up to 0.2%, which is averaged out in the structure that is given."], "on_the_method": {"known_error": "We have no test on magnets or on bands as narrow as its electrons' and holes', whose masses depend strongly on the functional, and whose real carriers often hop as small polarons."}}, "run_times": {"this_property": ["r²SCAN+rVV10 single point with band energies, 7 runs (24 atoms, 72 k-points, spin-polarised): from 3.7 min (bands at 1 k-point) to 17 min (bands at 320 k-points) on 16 vCPUs (Intel Xeon), summing to 66 min.", "BoltzTraP2, band interpolation and Boltzmann transport (24 atoms, 14 bands, 551 irreducible k-points): 18 s on 4 vCPUs (AMD EPYC).", "Together these used 18 vCPU-hours."]}}